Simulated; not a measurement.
{"formula": "Ba2PtZrO6", "space_group": "Fm-3m", "property": "point defect", "of": {"defect": "F on O's site"}, "method": {"name": "HSE06 supercell at one k-point, with the atoms held where r²SCAN left them after a search in PBEsol, and corrected for its size", "program": "VASP 6.6.1, with our DFT code for the band gap and the permittivities, and pydefect 0.10.1 for the correction"}, "notes": ["Charges from +1 to −1 were calculated, in a supercell of 60 atoms whose images lie 10.1 Å apart. There, at one mean-value k-point, away from Γ, VASP relaxed nine defect structures with PBEsol, and then, with r²SCAN, the best at each charge that the defect held. A relaxation stops, often at its first step in the second functional, once it is predicted to gain under 4 meV more in the first or 8 meV in the second, and that gain is counted. One that runs out of steps may have up to 50 meV left. The size correction (after Kumagai and Oba) uses a static permittivity of 19.7.", "Only the nearest neighbours are listed, so longer bonds may be left out.", "The remaining notes are on the crystal's structure and ground state.", "In our tests on compounds of Rh, Ir, Pd, Pt or Au with oxygen or a halogen, the gap in r²SCAN was typically 30 to 50% narrower than HSE06's, which may itself be too wide.", "With spin–orbit coupling a gap in r²SCAN is usually too narrow, so it needn't be nearer the real one than the gap without."], "caution": "Some of these results are doubtful; see the notes after them.", "values": {"host_band_gap_eV": 3.31, "stable_charges": [1, 0, -1], "transition_levels": [{"charges": "+1/0", "above_valence_band_eV": 1.98, "below_conduction_band_eV": 1.33}, {"charges": "0/-1", "above_valence_band_eV": 3.06, "below_conduction_band_eV": 0.26}]}, "structure": {"cell": {"a": 8.211}, "sites": [["Ba", "8c", 0.25, 0.25, 0.25], ["Pt", "4a", 0, 0, 0], ["Zr", "4b", 0.5, 0.5, 0.5], ["O", "24e", 0.2464, 0, 0]], "relaxed_in": "r²SCAN", "starting_structure": "a calculated one from the Alexandria database"}, "ground_state": {"method": "r²SCAN", "program": "our DFT code", "energy_above_hull_meV_per_atom": 0, "magnetic_order": "none"}, "notes_on_the_results": {"notes": ["VASP then ran HSE06 on three of the defect's structures and on the perfect cell, with the atoms held. Those are the states that were stable in r²SCAN or might become so, and the hybrid hasn't tested any other charge. The valence-band top is the perfect cell's highest level, moved by r²SCAN's step from its k-point to the true top, and the gap of 3.3 eV is HSE06's by our DFT code. These values leave out spin–orbit coupling, which narrows the ground state's gap by 0.12 eV.", "As the Fermi level rises through the gap, the defect's charge goes from +1 to 0, then −1. (+1/0) lies 1.98 eV above the valence-band top and 1.33 eV below the conduction-band bottom. (0/−1) lies 3.06 eV above the valence-band top and 0.26 eV below the conduction-band bottom.", "Counting from the valence-band top, the study from r²SCAN's energies, in the same gap, has (+1/0) at 2.13 eV; (0/−1) at 3.07 eV.", "At a charge of +1, it has 1 Pt at 2.09 Å, 1 Zr at 2.24 Å and 4 Ba at 2.95 Å, where O had 1 Pt at 2.02 Å, 1 Zr at 2.08 Å and 4 Ba at 2.90 Å. At a charge of 0, with one unpaired electron and 67% of the atoms' spin on one Pt, it has 1 Zr at 2.08 Å, 1 Pt at 2.28 Å and 4 Ba at 2.92 Å, where O had 1 Pt at 2.02 Å, 1 Zr at 2.08 Å and 4 Ba at 2.90 Å. At a charge of −1, it has 1 Zr at 2.00 Å, 1 Pt at 2.37 Å and 4 Ba at 2.86 to 2.93 Å, where O had 1 Pt at 2.02 Å, 1 Zr at 2.08 Å and 4 Ba at 2.90 Å, and lies 0.3 Å off the site.", "At a charge of −1, HSE06 leaves a force of 1.2 eV/Å, net of any in the perfect cell, on an atom, so that state might gain up to some tenths of an eV by relaxing.", "In the study in r²SCAN, the last electron at a charge of −1 is bound hardly more deeply, if at all, than one that traps itself in the perfect crystal, which gains 0.40 eV with its self-interaction avoided. So it may belong or pass to the host, and that charge may not be stable. In such a compound of Pt, HSE06's gap may be too wide as well as too narrow, and the levels' depths err with it."], "on_the_method": {"known_error": "Twenty donors' levels were 0.13 eV from measured ones on average, but the eight deeper than 0.1 eV were 0.3 off and the worst 1.2."}}, "run_times": {"this_property": ["Our DFT code, HSE06 single point (10 atoms, 4×4×4 k-mesh): 10 s on 16 vCPUs (AMD EPYC).", "Our DFT code, r²SCAN single point with band energies (10 atoms, 5×5×5 k-mesh, bands at 4 k-points): 10 s on 4 vCPUs (Intel Xeon).", "Our DFT code, r²SCAN DFPT Γ-point phonons, permittivity and Born charges with their ground state (10 atoms, 5×5×5 k-mesh, further k-points of its own for the field's response): 25 s on 16 vCPUs (AMD EPYC).", "pydefect, finite-size charge corrections, 10 runs: 2 to 3 s each on 4 vCPUs (AMD EPYC), summing to 22 s.", "Its runs, timed or not, include those on the perfect crystal, and the semilocal search for the defect's structures."]}}